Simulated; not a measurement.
{"formula": "Zr5TiZn6", "space_group": "Cmmm", "property": "plasma frequency and Fermi velocity", "method": {"name": "r²SCAN", "program": "The DFT code and BoltzTraP2 26.3.1", "known_error": "In our tests on 28 metals, its plasma frequencies missed the measured ones by 13% in the median and were mostly too high, most of all in the magnets Fe and FeSn, at 1.7 and 2.6 times the measured."}, "notes": ["BoltzTraP2 interpolated the bands from 7729 irreducible k-points. The sums over the Fermi surface are at 300 K, without spin–orbit coupling. The plasma frequency is Drude's, unscreened. All electrons are taken to have one mean free path λ, which isn't calculated. Correlations that make electrons heavier are left out.", "These are the figures of the magnetic order that is given, and can change much with that order."], "caution": "The crystal's structure or ground state is in some doubt; see the notes after the results.", "values": {"plasma_frequency_eV": 1.67, "rms_fermi_velocity_1e5_m_per_s": 3.36, "resistivity_times_mean_free_path_1e-16_ohm_m2": 61.7, "lowest_plasma_frequency_eV": 1.62, "highest_plasma_frequency_eV": 1.72, "resistivity_times_mean_free_path_along_best_axis_1e-16_ohm_m2": 59.1, "resistivity_times_mean_free_path_along_worst_axis_1e-16_ohm_m2": 65.3}, "structure": {"cell": {"a": 4.653, "b": 13.961, "c": 6.592}, "sites": [["Zr", "2a", 0, 0, 0], ["Zr", "4i", 0, 0.3306, 0], ["Zr", "4j", 0, 0.3346, 0.5], ["Ti", "2d", 0, 0, 0.5], ["Zn", "4l", 0, 0.5, 0.2571], ["Zn", "8n", 0, 0.1619, 0.2588]], "relaxed_in": "r²SCAN", "starting_structure": "a calculated one from the Alexandria database"}, "ground_state": {"method": "r²SCAN", "program": "dft", "energy_above_hull_meV_per_atom": 15, "magnetic_order": "antiferromagnetic", "kind_of_order_is_decided_in_this_method": false}, "notes_on_the_results": {"notes": ["The plasma frequency is 1.72 eV along c, 1.68 along a and 1.62 along b, with a root mean square of 1.67. On their own k-mesh, these sums have 0.17 states per eV and atom at the Fermi level.", "The resistivity times λ is 59.1 × 10⁻¹⁶ Ω m² along c, 60.9 along a and 65.3 along b, with a harmonic mean of 61.7.", "The remaining notes are on the crystal's structure and ground state.", "The magnetic order is undecided, since the lowest states are too close to rank with confidence. Only some starts reach its moments, and DFT often gives such a metal moments that the real one lacks, so this one's may not be real."]}, "run_times": {"this_property": ["r²SCAN single point with band energies, 29 runs (24 atoms, 240 k-points, spin-polarised): from 1.8 min (bands at 63 k-points) to 4.7 min (bands at 552 k-points) on 16 vCPUs (AMD EPYC), summing to 1.8 h.", "BoltzTraP2, band interpolation and Boltzmann transport, 5 runs (24 atoms, 22 bands): from 4 s (63 irreducible k-points) to 60 s (2,741 irreducible k-points) on 4 vCPUs (AMD EPYC), summing to 87 s.", "BoltzTraP2, band interpolation and Boltzmann transport (24 atoms, 22 bands, 7,729 irreducible k-points): 3.9 min on 32 vCPUs (AMD EPYC).", "Together these used 31 vCPU-hours."]}}